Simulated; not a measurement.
{"formula": "CaEuH2I2", "space_group": "P4mm", "property": "magnetocrystalline anisotropy and orbital moments", "method": {"name": "r²SCAN with spin–orbit coupling, in the projected form, by second variation, and then self-consistently", "program": "dft", "known_error": "On insulators of Gd and Eu in our tests, the results that passed our checks missed the measured anisotropy by up to 0.4 meV for each such atom. r²SCAN has no unique form for spins that can tilt. On 60 random magnets with small cells, in the DFT code but with older PAW data and coarser k-meshes, the spin–orbit part in its multicollinear form, which we trust less, differed from the projected form's by a median of 21%, and had the other sign for 6."}, "notes": ["These values belong to the calculated collinear order, which may well not be the real one, and another order would have others.", "The anisotropy field is 2K/M, the magnetic hardness is √(K/μ₀M²), and the bound on the energy product is for a coercivity as large as that field.", "A half-filled f shell has next to no orbital moment, so its own anisotropy is small. In our tests on gadolinium and on compounds of it and of europium, the results that passed our checks missed the measured anisotropy by up to 0.4 meV for each such atom in insulators, in r²SCAN, and by up to 1.8 in metals, in PBEsol. Semilocal functionals put europium's filled f levels too high, so where they come near the Fermi level the miss can be larger. In our tests on its compounds they mostly came so near that no result passed them.", "The anisotropy is for 0 K, and includes the dipolar energy. We haven't tested the orbital moments against measurements.", "An element's sites are numbered as they come in the structure.", "The remaining notes are on the crystal's structure and ground state.", "r²SCAN can make the volume of a compound of divalent Eu 5% too small.", "r²SCAN puts europium's filled 4f states too high, so the real gap may be much wider than r²SCAN's.", "With spin–orbit coupling a gap in r²SCAN+rVV10 is usually too narrow, so it needn't be nearer the real one than the gap without.", "r²SCAN+rVV10 can choose the wrong magnetic order, or give one to a crystal that really has none."], "caution": "The crystal's structure or ground state is in some doubt; see the notes after the results.", "values": {"anisotropy_constant_MJ_per_m3": 0.61, "anisotropy_energy_meV_per_magnetic_atom": 0.55, "easy_axis": "c", "direction_is_clear_of_the_known_error": true, "anisotropy_field_T": 2.7, "magnetic_hardness_parameter": 1.55, "bound_on_the_energy_product_kJ_per_m3": 63, "spin_magnetisation_T": 0.56, "orbital_moments_μB": {"spins along c": {"Eu": -0.04, "I1": 0.004}, "spins along a": {"Eu": -0.025, "I1": 0.004}}}, "structure": {"cell": {"a": 4.092, "c": 8.664}, "sites": [["Ca", "1a", 0, 0, 0], ["Eu", "1b", 0.5, 0.5, 0.2859], ["H", "2c", 0.5, 0, 0.1382], ["I", "1a", 0, 0, 0.469], ["I", "1b", 0.5, 0.5, 0.8254]], "relaxed_in": "r²SCAN+rVV10", "starting_structure": "a calculated one from the Open Quantum Materials Database"}, "ground_state": {"method": "r²SCAN+rVV10", "program": "dft", "energy_above_hull_meV_per_atom": 4, "magnetic_order": "ferromagnetic", "kind_of_order_is_decided_in_this_method": false}, "notes_on_the_results": {"notes": ["Spin–orbit coupling is added to the collinear state by second variation, and then self-consistently. In r²SCAN the spin moments within atomic spheres are Eu 6.69 μB. Without spin–orbit coupling, and on a rough k-mesh, the gap is about 1.0 eV. With the coupling, the narrowest in the self-consistent runs is 0.74 eV.", "The easy axis is c. Spins at right angles to it, along a, cost 0.55 meV per magnetic atom more, so K = 0.61 MJ/m³.", "In meV per magnetic atom, the energy along a less that along c is made of +0.67 from spin–orbit coupling in second variation, +0.03 from making it self-consistent and −0.15 from the dipolar fields between the atoms (without a sample's shape). Half the change in each element's spin–orbit energy is Ca +0.00, Eu +0.73, H +0.00, I −0.04. That splits what two elements cause together equally between them, and would add up to the first part if second order were exact.", "Orbital moments are means over a site's atoms, projected on orthogonalised (Löwdin) atomic orbitals, in second variation, and positive where parallel to the atom's spin.", "The dipolar part is summed over the spin density of the run without spin–orbit coupling. It leaves out each atom's field on itself, taking an atom to be all the points that lie nearest to it.", "In its projected form, r²SCAN sees the spin density only along the direction that is being tested, so a tilt of the spins away from that direction has no exchange field.", "The finest k-mesh has 1,024 points, with a smearing of 0.05 eV. The directions are compared by their free energies at that smearing. The PAW data and the cutoff, of 561 eV, are the defaults of the DFT code.", "The remaining notes are on the crystal's structure and ground state.", "The magnetic order is undecided, since the lowest states are too close to rank with confidence."]}, "run_times": {"this_property": ["r²SCAN single point, 2 runs (6 atoms, spin-polarised): 24 s (128 k-points) and 26 s (64 k-points) on 8 vCPUs (Intel Xeon).", "NumPy and SciPy, dipolar sum over the spin density: 5 s on 8 vCPUs (Intel Xeon).", "r²SCAN single point with force-theorem magnetic anisotropy, continued from the converged state, 2 runs (6 atoms, 128 k-points, spin-polarised): 66 s and 2.9 min (1,024-point k-mesh for the non-self-consistent bands) on 8 vCPUs (Intel Xeon).", "r²SCAN+SOC single point, 2 runs (6 atoms, 1,024 k-points, non-collinear): 2.4 to 6.1 min each on 8 vCPUs (Intel Xeon).", "Together these used 1.8 vCPU-hours."]}}